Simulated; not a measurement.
{"property": "capture of carriers at a defect's level", "host": "monoclinic ZrO₂", "formula": "ZrO2", "space_group": "P2_1/c", "defect": "Ba on a site of Zr", "symbol": "Ba_Zr", "level": "(+1/0)", "series": ["Capture at the levels of Ba_Zr in monoclinic ZrO₂", "Capture at the (+1/0) level of Ba_Zr in monoclinic ZrO₂, alone and with a neighbouring defect", "Capture at the (+1/0) level of defects on a site of Zr in monoclinic ZrO₂", "Capture at the (+1/0) level of Ba on a cation's site, in several hosts"], "method": "Every value is calculated by DFT, and not measured, in our plane-wave PAW DFT code. Each is under its method's name: the screened hybrid HSE06; DD-r²SCAN, which is r²SCAN with a share of 1/ε∞ = 0.206 of unscreened exact exchange; the middle-range hybrid HISS; or plain r²SCAN, whose gap is too narrow. The cell has 144 sites, on r²SCAN's lattice, with one mean-value k-point and smooth cutoffs centred on 510 eV (HSE06 and HISS) and 540 eV (DD-r²SCAN and r²SCAN). Each charge's start came from a search of many sites, shapes and spins in r²SCAN and HSE06, on an earlier build. HSE06 relaxed those starts. To find two states that a downhill path joins, one charge's structure is then given the other charge and relaxed. Each method relaxed both states at those spins, and followed each along the line through the minima, with closed shells kept unpolarised. Lower electronic states were searched for at both minima's structures, and not at the other points. The points take a looser SCF tolerance than the default, which moved a test's energy by under 0.2 meV. Where the carrier leaves its orbital on the defect, the difference of the two curves is extended as a straight line. Levels have Kumagai and Oba's correction (Phys. Rev. B 89, 195205), and count from that method's own band edges. The ions beyond the cell are added, as a second vibration that a point charge displaces, to the relaxation energies, Huang–Rhys factors, light, barriers and cross-sections. Cross-sections follow Alkauskas, Yan and Van de Walle (Phys. Rev. B 90, 075202), on each method's anharmonic curves. All take HSE06's electron–phonon coupling with the bands within 26 meV of the edge, uncorrected for the cell's charge, and a point charge's Sommerfeld factor at HSE06's harmonic mean mass. That analysis is by our own code. There is no spin–orbit coupling, dispersion term, vibrational entropy or narrowing of the gap by vibrations.", "lab_check": {"result": "This kind missed most of the marks that were set before it was compared with measurements. Only its levels passed. The figures are HSE06's, mostly for Si, Ge and GaN, and no gate oxide or silicon nitride was checked.", "levels": "Passed in HSE06 and DD-r²SCAN, and missed in the other two. 55 of 57 were found, and missed by 0.13 eV on average (10% of the gap), and by up to 0.67. DD-r²SCAN's missed by 0.13, HISS's by 0.18 and r²SCAN's by 0.28. Differences within a host missed by 0.14 eV, which is 90% of their mean size, though those over 0.2 eV had the right sign in 93% of pairs. The only three in oxides (Ga₂O₃ and ZnO) were all about 0.4 eV too shallow (34 to 71% of their depth). HSE06's gaps of GaN and AlN are 8% too narrow, and the other hybrids' 5 to 16% too wide. Oxides' gaps may be further off.", "relaxation_energies": "Missed. 20 were too large by 0.17 eV on average (53% of the measured mean), as an offset and not a factor, and the other hybrids' were larger still. In GaN about 0.07 eV of that comes from how the measured ones are defined. Changes within a host were good to 28%, and those over 0.1 eV had the right sign in 96% of pairs. Ten phonon energies were 37% too low, largely as they leave out the ions beyond the cell.", "light": "Missed. All 16 energies were too low, by 0.45 eV on average (17%; DD-r²SCAN's missed by 12% and HISS's by 11%) and by up to 1.3 in ZnO, though changes over 0.2 eV within a host all had the right sign. Ten widths in GaN were within 11% on average, but their order was unreliable.", "cross_sections": "Missed badly. 30 of 44 got a value. The 16 that release under three times their relaxation energy were off by a median factor of 10, and by up to 10⁵. The other 14 were off by a median factor of about 6,000, and by up to 10¹⁰ or more, nearly all too low, as were all 7 at attractive centres.", "barriers": "Missed. The cross-sections' own had a value for only 11, which missed by 0.02 eV on average, or as much as their size. Of the 16 classical barriers on the curves, 8 were under 0.1 eV, and the rest were 0.12 to 2.3 eV. So a high barrier or a small cross-section here doesn't show that the real capture is slow."}, "known_error": "A random sample, of 69 levels of 25 defects, was repeated in HSE06 in a cell about twice as large, at one k-point. In gaps over 2 eV the levels moved by 0.3% of the gap on average, the relaxation energies by 1.5% of their mean and the barriers by 5% of theirs. In narrower gaps those were 1.3%, 7% and 27%, the last mostly in a few cases. Cross-sections typically moved under twofold, but at worst by over 10⁵ (in Ge). By the later, fuller set of those repeats, about one in nine distances between the minima, and one in seven Huang–Rhys factors, moved by 10% or more. Searching 26 crossings in all coordinates changed their barriers by about 20% of their mean, and lowered 5 by over 0.1 eV. In a small cell, VASP's HSE06 repeated 172 sums of the two relaxation energies to 0.3% of their mean in the wider gaps, and to 0.5% in the narrower. In one more it ended in another electronic state, and was 55% higher. A barrier that rests on an extended curve is rough. Searching 61 defects again, with three times the random moves, found a lower state at 7 of their 183 stable charges (4%).", "definitions": "Q is the mass-weighted distance along the straight line from the higher charge's minimum (x = 0) to the lower's (x = 1). A charge's relaxation energy is its energy at the other's structure above its own minimum. Its phonon energy is from the cell's curvature along Q about that minimum, and its Huang–Rhys factor counts the phonons in its relaxation. A barrier on the curves is the least classical energy at which the two states meet, with the carrier at its band's edge. Tunnelling or a crossing off the line can make a real activation energy far lower, and a repulsive centre's field adds to it. Marcus's is (released − λ)²/4λ, for the mean relaxation energy λ, where the two are within twofold. A capture is inverted if it releases more than the final charge's relaxation energy. Light's energies are vertical ones, between the level and that band's edge. They're given where they lie in the gap and both charges keep the carrier on the defect, and don't show that it glows. A width is at half height, for a Gaussian. It takes one vibration along the line for all those in the cell, and so is narrower than they would give wherever soft and stiff ones both take part. A cross-section is for direct capture by many phonons alone, into one final structure, and is the coefficient over √(3kT/m), with the density-of-states mass. It leaves out capture through excited or hydrogen-like states, other vibrations, Auger capture and light, so a real one can be far larger. The carrier is taken to be in its band, though many oxides trap holes by themselves. A host's atom between the sites, with an empty site beside it, has sometimes just swung aside by about 1 Å, with its bonds whole. A small v is a vacancy.", "notes_with_values_in_HSE06_unless_they_name_another_method": ["In this host HSE06 traps a hole with no defect, about 0.18 eV from its band's edge. So a defect binds one only by as much as its level is deeper than that.", "Some of these results are doubtful; see the notes after them."], "band_gap_eV": {"HSE06": 5.29, "DD-r²SCAN": 6.01, "HISS": 6.14, "r²SCAN": 4.15}, "level_above_valence_band_eV": {"HSE06": 0.73, "DD-r²SCAN": 1.14, "HISS": 1.21, "r²SCAN": 0.16}, "distance_between_the_minima_u½Å": {"HSE06": 2.6, "DD-r²SCAN": 2.53, "HISS": 2.53, "r²SCAN": 2.39}, "longest_move_of_an_atom_Å": {"HSE06": 0.34, "DD-r²SCAN": 0.32, "HISS": 0.32, "r²SCAN": 0.29}, "part_of_each_relaxation_energy_from_ions_beyond_the_cell_eV": 0.27, "states": [{"charge": 1, "net_spin_μB": 1, "structure_in_HSE06": "One O lies between the sites, with 1 O at 1.45 Å, 3 Zr at 2.11 to 2.85 Å and 1 Ba at 2.73 Å. One Ba lies 0.53 Å from a 7-fold site of Zr, with 8 O at 2.40 to 3.05 Å. A 3-fold site of O is empty, 1.16 Å from the O and 1.60 Å from the Ba. Those two atoms are 2.73 Å apart.", "relaxation_is_a_rough_one_from_an_extended_curve_in": "HSE06, DD-r²SCAN and r²SCAN", "relaxation_energy_eV": {"HSE06": 1.09, "DD-r²SCAN": 1.24, "HISS": 1.36, "r²SCAN": 0.78}, "phonon_energy_meV": {"HSE06": 35, "DD-r²SCAN": 37, "HISS": 39, "r²SCAN": 30}, "Huang_Rhys_factor": {"HSE06": 26.0, "DD-r²SCAN": 29.0, "HISS": 31.0, "r²SCAN": 20.0}}, {"charge": 0, "net_spin_μB": 0, "structure_in_HSE06": "One O lies between the sites, with 1 O at 1.44 Å, 3 Zr at 2.10 to 2.83 Å and 1 Ba at 2.72 Å. One Ba lies 0.55 Å from a 7-fold site of Zr, with 8 O at 2.36 to 3.04 Å. A 3-fold site of O is empty, 1.19 Å from the O and 1.56 Å from the Ba. Those two atoms are 2.72 Å apart.", "relaxation_energy_eV": {"HSE06": 1.46, "DD-r²SCAN": 1.46, "HISS": 1.51, "r²SCAN": 1.22}, "phonon_energy_meV": {"HSE06": 38, "DD-r²SCAN": 40, "HISS": 41, "r²SCAN": 37}, "Huang_Rhys_factor": {"HSE06": 34.0, "DD-r²SCAN": 33.0, "HISS": 33.0, "r²SCAN": 29.0}}], "electron_capture": {"reaction": "Ba_Zr(+1) + e⁻ → Ba_Zr(0)", "centre": "attractive", "energy_released_eV": {"HSE06": 4.56, "DD-r²SCAN": 4.87, "HISS": 4.93, "r²SCAN": 3.99}, "barrier_rests_on_an_extended_curve_in": "DD-r²SCAN and r²SCAN", "Marcus's_barrier_eV": {"HSE06": 2.11, "DD-r²SCAN": 2.3, "HISS": 2.12, "r²SCAN": 2.23}, "emitted_light_eV": {"HSE06": 3.1, "DD-r²SCAN": 3.41, "HISS": 3.41, "r²SCAN": 2.76}, "its_width_at_0_K_eV": {"HSE06": 0.64, "DD-r²SCAN": 0.63, "HISS": 0.63, "r²SCAN": 0.61}, "doubts_on_the_cross_section": "In HSE06 the capture releases over three times its relaxation energy, where one vibration gives far too little, and other routes usually take over. An attractive centre often captures much faster through its hydrogen-like states.", "direct_multiphonon_cross_section_at_300_K_cm²": {"HSE06": "under 1e-24", "DD-r²SCAN": "under 1e-24", "HISS": "under 1e-24", "r²SCAN": "under 1e-24"}, "in_HSE06": {"coupling_eV_per_u½Å": 0.018, "coupling_taken_at": "Ba_Zr(+1)", "Sommerfeld_factor_at_300_K": 9.7}}, "hole_capture": {"reaction": "Ba_Zr(0) + h⁺ → Ba_Zr(+1)", "centre": "neutral", "energy_released_eV": {"HSE06": 0.73, "DD-r²SCAN": 1.14, "HISS": 1.21, "r²SCAN": 0.16}, "barrier_rests_on_an_extended_curve_in": "HSE06, DD-r²SCAN and r²SCAN", "barrier_on_the_curves_eV": {"HSE06": 0.04, "DD-r²SCAN": 0.0, "HISS": 0.01}, "Marcus's_barrier_eV": {"HSE06": 0.06, "DD-r²SCAN": 0.01, "HISS": 0.01, "r²SCAN": 0.18}, "absorbed_light_that_frees_the_carrier_eV": {"HSE06": 2.19, "DD-r²SCAN": 2.6, "HISS": 2.72, "r²SCAN": 1.39}, "doubts_on_the_cross_section": "A value over 1.3e-14 cm² passes what s-wave scattering allows at 300 K, so it only shows that the capture is very fast.", "direct_multiphonon_cross_section_at_300_K_cm²": {"HSE06": 1.9e-14, "DD-r²SCAN": 5.8e-14, "HISS": 5.3e-14, "r²SCAN": 4.4e-16}, "its_range_among_the_hybrids_in_decades": 0.5, "in_HSE06": {"coupling_eV_per_u½Å": 0.052, "coupling_taken_at": "Ba_Zr(+1)", "Sommerfeld_factor_at_300_K": 1.0, "coefficient_at_300_K_cm³_per_s": 1.2e-07, "cross_section_cm²": {"150 K": 2.3e-14, "450 K": 1.7e-14}, "its_activation_energy_near_300_K_eV": -0.01}}, "agreement_between_methods": {"the_level_lies": {"in the gap's lower half": "HSE06, DD-r²SCAN, HISS and r²SCAN"}, "the_lower_barrier_on_the_curves_is": {"the hole's": "HSE06, DD-r²SCAN, HISS and r²SCAN"}, "the_electron's_capture_is": {"inverted": "HSE06, DD-r²SCAN, HISS and r²SCAN"}, "the_hole's_capture_is": {"not inverted": "HSE06, DD-r²SCAN, HISS and r²SCAN"}, "range_of_λ_among_the_hybrids_as_percent_of_its_mean": 12}, "atoms_in_HSE06": {"orbital_that_takes_the_carrier": "By Löwdin's projections at x = 0.5 and one k-point, which can make like atoms differ, it has 56% on O4 (mostly p) and 16% on O14 (mostly p), and 5% on the half of the atoms that is furthest from the defect.", "bonds_and_near_distances_that_change_most_Å_from_+1_to_0": ["O4–O14 2.31 → 2.68", "O4–Zr3 2.276 → 2.057", "Zr4–O4 2.090 → 1.945", "O12–Ba1 3.440 → 3.578", "Zr4–O15 2.173 → 2.284", "O14–Zr5 2.195 → 2.114", "Zr4–O16 2.099 → 2.177"], "columns": "atom | place at x = 0, in Å from the defect's middle | move to x = 1, in Å | moments at x = 0 and 1, in μB | Bader charges likewise", "nearest_atoms": ["O1 | -1.14 0.46 -0.39 | -0.03 0.01 -0.01 | 0.00 0.00 | -0.77 -0.77", "Ba1 | 1.22 -0.64 0.41 | -0.01 0.06 -0.03 | 0.05 0.00 | 1.60 1.58", "O2 | -2.43 0.49 -1.06 | -0.03 0.00 0.00 | 0.00 0.00 | -0.73 -0.73", "Zr1 | -1.30 2.04 0.99 | -0.01 0.00 0.00 | 0.00 0.00 | 2.70 2.70", "Zr2 | -0.81 -0.57 -2.25 | -0.01 -0.02 0.01 | 0.00 0.00 | 2.68 2.67", "O3 | 2.51 0.78 1.86 | 0.01 0.01 0.01 | 0.01 0.00 | -1.36 -1.37", "O4 | 0.56 -2.93 0.78 | -0.13 0.21 0.24 | 0.66 0.00 | -0.91 -1.31", "O5 | 0.82 -1.57 -1.92 | -0.01 -0.02 -0.01 | 0.00 0.00 | -1.31 -1.31", "O6 | 2.85 0.80 -0.98 | 0.04 0.03 -0.02 | 0.01 0.00 | -1.37 -1.37", "O7 | -0.37 0.93 2.48 | -0.01 0.00 0.01 | 0.00 0.00 | -1.37 -1.37", "O8 | 2.78 -2.03 2.04 | 0.04 0.02 -0.01 | 0.00 0.00 | -1.37 -1.38", "O9 | -1.92 -2.08 -0.75 | 0.00 0.01 -0.01 | 0.00 0.00 | -1.39 -1.39", "O10 | -2.82 0.63 1.72 | 0.00 0.01 0.00 | 0.00 0.00 | -1.40 -1.40", "O11 | 3.27 -2.08 -0.81 | 0.00 0.00 -0.01 | 0.00 0.00 | -1.37 -1.37", "O12 | 0.05 -1.58 3.50 | -0.03 0.01 0.10 | 0.01 0.00 | -1.35 -1.35", "Zr3 | 1.23 -3.17 2.94 | -0.04 0.05 -0.05 | 0.00 0.00 | 2.72 2.73", "O13 | 4.80 0.96 2.57 | 0.01 -0.01 0.00 | 0.00 0.00 | -1.33 -1.33", "O14 | -0.08 -5.01 0.02 | -0.04 -0.11 -0.03 | 0.21 0.00 | -1.22 -1.33", "O15 | -2.42 -4.62 -0.95 | 0.00 0.00 -0.02 | 0.00 0.00 | -1.39 -1.40", "O16 | -2.90 -4.68 1.69 | 0.02 0.01 0.00 | 0.00 0.00 | -1.38 -1.39", "Zr5 | -0.80 -5.67 -1.95 | 0.00 -0.01 0.01 | 0.01 0.00 | 2.72 2.72"]}, "curves_in_HSE06": {"columns": "x | Q in u½Å | the cell's energy in eV above its own minimum, of Ba_Zr(+1) | of Ba_Zr(0). Brackets mark a point that the curve leaves out, as one charge's electrons are changing their state there or before it, and a dash one that wasn't obtained.", "points": ["-1.55 | -4.04 | 2.601 | (7.338)", "-0.38 | -0.99 | 0.150 | 2.268", "0.00 | 0.00 | 0.000 | 1.188", "0.25 | 0.65 | 0.062 | 0.666", "0.50 | 1.30 | 0.235 | 0.294", "0.75 | 1.95 | 0.486 | 0.073", "1.00 | 2.60 | (0.695) | 0.000", "1.35 | 3.49 | (0.859) | 0.136", "1.73 | 4.49 | (1.297) | 0.592", "2.13 | 5.53 | – | 1.390", "2.56 | 6.65 | – | 2.590"]}, "host_crystal": {"primitive_cell_Å": ["5.1534 0.0000 -0.0098", "0.0000 5.2249 0.0000", "-0.8617 0.0000 5.2606"], "supercell_matrix": [[-1, -2, -1], [1, -2, 1], [-2, 1, 1]], "nearest_image_Å": 12.5, "means_over_directions_in_r²SCAN": {"optical_permittivity": 4.86, "static_permittivity": 20.1, "mean_longitudinal_optical_phonon_meV": 87}, "masses_of_one_band_and_valley_in_HSE06": {"electron": {"density_of_states": 3.1, "harmonic_mean": 1.4}, "hole": {"density_of_states": 3.3, "harmonic_mean": 2.6}}}, "notes_on_the_results": {"notes_with_values_in_HSE06_unless_they_name_another_method": ["The search for starts, in HSE06 or r²SCAN, met a state well under its own lowest Ba_Zr(+1), at this charge or another, in which the host had rearranged further or another defect had formed. That state wasn't taken as a start."]}, "run_times": ["HSE06 relaxation and search for lower electronic states in our DFT code, 3 runs (144 atoms): 24 to 30 s each on one H100.", "HSE06 in our DFT code: both charges' relaxations, the points of both curves, and the searches for lower electronic states (144 atoms): 299 s on one H100.", "HSE06 relaxation of the perfect supercell, and band edges in the primitive cell, in our DFT code (144 atoms): 16 s on one H200.", "HSE06 electron–phonon couplings with the band edges in our DFT code (144 atoms): 127 s on one H100.", "DD-r²SCAN in our DFT code: both charges' relaxations, the points of both curves, and the searches for lower electronic states (144 atoms): 241 s on one H100.", "DD-r²SCAN relaxation of the perfect supercell, and band edges in the primitive cell, in our DFT code (144 atoms): 24 s on one H200.", "HISS in our DFT code: both charges' relaxations, the points of both curves, and the searches for lower electronic states (144 atoms): 294 s on one H100.", "HISS relaxation of the perfect supercell, and band edges in the primitive cell, in our DFT code (144 atoms): 33 s on one H200.", "r²SCAN in our DFT code: both charges' relaxations, the points of both curves, and the searches for lower electronic states (144 atoms): 865 s on 32 vCPUs (AMD EPYC 9755).", "r²SCAN relaxation of the perfect supercell, and band edges in the primitive cell, in our DFT code (144 atoms): 12 s on 32 vCPUs (AMD EPYC)."]}